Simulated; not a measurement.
{"formula": "CdIn2S4", "space_group": "Fd-3m", "property": "an insulator's optical gap, which is its quasiparticle gap less the exciton's binding", "method": {"name": "G₀W₀ with the Wannier–Mott model, starting from the crystal as relaxed in r²SCAN", "program": "dft", "as_run": ["Optical gap by G₀W₀, with the Wannier–Mott model in place of the Bethe–Salpeter equation, in the DFT code, from r²SCAN's states on its structure from r²SCAN. Spin–orbit coupling, phonons and the ions' screening are left out."], "by_quantity": ["optical gap: G₀W₀ and the Wannier–Mott model, for the lowest exciton, which may be dark or indirect; estimated for the indirect exciton, with the direct one at 2.45 eV, and with the binding by the Wannier–Mott model"], "in_general": "The lowest singlet exciton's binding energy is taken off G₀W₀'s gap from r²SCAN, which copper can make 1 eV too low. Spin–orbit coupling, phonons and the ions' screening are left out. The result missed 45 measured optical gaps above 3 eV by 0.4 eV on average, against HSE06's 0.8. It was 0.3 eV too high in d⁰ and f⁰ oxides under 5 eV, probably partly because our basis is incomplete, and averaged 0.3 too low above 5 eV. The DFT code calculates the quasiparticle levels and solves the equation. Our own scripts extrapolate both in k-points and basis, subtract the binding from the gap, and use the Wannier–Mott formula for an exciton that is too wide.", "caveats": ["No parameter was fitted to measurement, but r²SCAN is G₀W₀'s usual start here because it came nearest to measured gaps in tests, which may have included this crystal.", "It is calculated as a normal spinel, with all the Cd on the tetrahedral sites. Real samples can be partly inverted."]}, "notes": ["Optical gap by G₀W₀, with the Wannier–Mott model in place of the Bethe–Salpeter equation, in the DFT code, from r²SCAN's states on its structure from r²SCAN. Spin–orbit coupling, phonons and the ions' screening are left out."], "values": {"optical_gap_by_G₀W₀_and_the_Wannier–Mott_model_in_eV": "2.3 (estimated for the indirect exciton, with the direct one at 2.45 eV, and with the binding by the Wannier–Mott model)", "energy_of_the_lowest_direct_exciton_by_G₀W₀_and_the_Wannier–Mott_model_in_eV": 2.45, "excess_of_the_least_direct_gap_over_the_band_gap_by_G₀W₀_before_the_exciton_in_eV": 0.14, "binding_energy_of_the_exciton_that_the_optical_gap_counts_in_eV": "0.04 (by the Wannier–Mott model)", "band_gap_by_G₀W₀_before_the_exciton_in_eV": 2.34, "is_found_to_have_a_dark_or_weak_lowest_exciton_with_no_bright_line_within_0.4_eV_(counted_as_no_if_its_brightness_isn't_calculated)": false}, "structure": {"origin_choice": 2, "cell": {"a": 10.918}, "sites": [["Cd", "8a", 0.125, 0.125, 0.125], ["In", "16d", 0.5, 0.5, 0.5], ["S", "32e", 0.2595, 0.2595, 0.2595]], "relaxed_in": "r²SCAN", "starting_structure": "a measured one from the Crystallography Open Database"}, "notes_on_the_results": {"notes": ["Band gap by G₀W₀: 2.34 eV, indirect, from a point near k = (0.6, 0.6, 0) to Γ. The least direct gap is 2.49 eV, at Γ. Here k is in the reciprocal axes of the conventional cell.", "The bands' curvature at r²SCAN's least direct gap suggests an exciton with a radius of 27 Å, too wide for the equation's k-meshes, so the equation wasn't tried. The Wannier–Mott model stands in, with r²SCAN's masses and an electronic permittivity of 6.37 by perturbation theory. It gives a binding energy of 0.04 eV. The exciton's brightness isn't calculated.", "Optical gap: 2.30 eV, with a numerical error of about 0.06 eV. That is an estimate of the indirect exciton's energy. Only the direct exciton is calculated, which lies at 2.45 eV, and the indirect one is taken to be bound as strongly. Light makes an indirect exciton only with a phonon, so absorption begins weakly.", "Spin–orbit coupling changes r²SCAN's gap by under 0.02 eV, which isn't included."], "on_the_method": {"caveats": ["The bands' curvature at r²SCAN's least direct gap suggests an exciton with a radius of 27 Å, too wide for the equation's k-meshes, so the equation wasn't tried. The Wannier–Mott model stands in, with r²SCAN's masses and an electronic permittivity of 6.37 by perturbation theory. It gives a binding energy of 0.04 eV.", "Optical gap: 2.30 eV, with a numerical error of about 0.06 eV. That is an estimate of the indirect exciton's energy."], "uncertainty_of_the_calculation": {"optical gap": "0.06 eV"}}}, "run_times": {"this_calculation": ["G₀W₀@r²SCAN quasiparticle energies with their ground state, 5 runs (14 atoms): from 14 s (1 k-point, 809 bands, 100 eV screening cutoff) to 5.1 min (1 k-point, 1,652 bands, 165 eV screening cutoff) on 4 vCPUs (AMD EPYC), summing to 10 min.", "G₀W₀@r²SCAN quasiparticle energies with their ground state, 2 runs (14 atoms): 2.4 min (1 k-point, 3,184 bands, 260 eV screening cutoff) and 4.7 min (32 k-points, 809 bands, 100 eV screening cutoff) on 16 vCPUs.", "r²SCAN single point with band energies, 3 runs (14 atoms, 3×3×3 k-mesh): from 5 s to 6 s (both of those: bands at 1 k-point) on 4 vCPUs, summing to 16 s.", "r²SCAN single point with band energies (14 atoms, 5×5×5 k-mesh, bands at 53 k-points): 5 s on 16 vCPUs (AMD EPYC).", "r²SCAN DFPT permittivity and Born charges with their ground state (14 atoms, 4×4×4 k-mesh, 8×8×8 k-mesh for the field's response in a reduced basis): 93 s on 16 vCPUs (AMD EPYC).", "r²SCAN+SOC single point with band energies (14 atoms, 3×3×3 k-mesh, with a search for the band edges over many further k-points): 79 s on 16 vCPUs (AMD EPYC).", "Together these used 3.4 vCPU-hours."]}}